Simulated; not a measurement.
{"formula": "C3H10Cl2N2O4", "space_group": "P-1", "property": "refractive index and optical absorption", "method": {"name": "r²SCAN+rVV10 by independent particles, moved to HSE06's gap, without excitons, local fields, phonons or spin–orbit coupling", "program": "dft", "known_error": "In our tests on three crystals of molecules or rare-gas atoms the refractive index was 6 to 9% too high, partly because their relaxed cells are denser than the measured ones."}, "notes": ["The onsets rest on HSE06's gap, which is too narrow in such crystals, and leave out excitons, which lower a real edge and so take back much of that error, or reverse it. In our two tests, that gap lay 0.3 and 0.4 eV above the measured edge of absorption.", "Coordinates of k are in the reciprocal axes of the conventional cell.", "The remaining notes are on the crystal's structure and ground state.", "In a crystal of molecules, the gap in r²SCAN+rVV10 was typically 35 to 45% narrower than by G₀W₀ in our tests."], "structure": {"cell": {"a": 5.922, "b": 7.376, "c": 9.241, "alpha": 93.21, "beta": 101.47, "gamma": 91.25}, "sites": [["C", "2i", 0.1418, 0.1159, 0.3108], ["C", "2i", 0.1462, 0.7522, 0.8843], ["C", "2i", 0.1989, 0.741, 0.6307], ["H", "2i", -0.0056, 0.5375, 0.2958], ["H", "2i", 0.0432, -0.0121, 0.2881], ["H", "2i", 0.1079, 0.7302, 0.5165], ["H", "2i", 0.2225, 0.1372, 0.4269], ["H", "2i", 0.2203, 0.4471, 0.2446], ["H", "2i", 0.2403, 0.8824, 0.9029], ["H", "2i", 0.2691, 0.1212, 0.2411], ["H", "2i", 0.2606, 0.6388, 0.9036], ["H", "2i", 0.2948, 0.8699, 0.6576], ["H", "2i", 0.3116, 0.6272, 0.6537], ["O", "2i", 0.2082, 0.2495, 0.6816], ["O", "2i", 0.4121, 0.7793, 0.3601], ["O", "2i", 0.4858, 0.1042, 0.8529], ["O", "2i", 0.484, 0.5776, 0.1662], ["N", "2i", 0.0206, 0.7334, 0.7249], ["N", "2i", 0.109, 0.4358, 0.3154], ["Cl", "2i", 0.0489, 0.2543, 0.9944], ["Cl", "2i", 0.4515, 0.2488, 0.7518]], "relaxed_in": "r²SCAN+rVV10", "starting_structure": "a measured one from the Crystallography Open Database"}, "values": {"refractive_index_at_long_wavelengths": 1.59, "electronic_permittivity": 2.51, "refractive_index_at_589_nm": 1.6, "refractive_index_at_589_nm_by_polarisation": {"at 50° from a": 1.57, "at 27° from b": 1.59, "at 34° from c": 1.63}, "birefringence_at_long_wavelengths": 0.054, "birefringence_at_589_nm": 0.056, "abbe_number": 76, "onset_of_direct_absorption_at_1_per_μm_eV": 7.81, "onset_above_band_gap_eV": 0.26, "onset_of_direct_absorption_at_10_per_μm_eV": 9.0, "direct_absorption_at_589_nm_per_μm": 0, "efficiency_of_an_ideal_solar_cell_0.5_μm_thick_by_direct_absorption_percent": 0.0}, "ground_state": {"method": "r²SCAN+rVV10", "program": "dft", "energy_above_hull_meV_per_atom": 654, "magnetic_order": "none"}, "notes_on_the_results": {"notes": ["Every transition is moved up by 1.37 eV, which makes the least direct gap 7.62 eV, as in HSE06. The band gap in HSE06 is 7.55 eV, and without phonons nothing is absorbed between the two.", "The transition across r²SCAN+rVV10's least direct gap, at a point near k = (−0.25, 0.06, 0.31), is weak: its Kane energy 2|p|²/m is 0.07 eV, as a mean over polarisations. The first transition at that point whose mean Kane energy is 1 eV or more lies 2.08 eV higher.", "Some polarisation reaches 1 per μm at 7.64 eV, and at 7.90 eV all of them do, a spread of 0.27 eV. The first polarisation lies at 31° from c and the last at 45° from a, 32° apart. In between, the strongest absorption falls back to 1.2 per μm, at 7.75 eV.", "Up to 15 eV, the mean ε₂, smoothed by 0.1 eV, has peaks of 0.17 at 8.0 eV, 3.2 at 10.2 eV, 4.2 at 11.4 eV and 3.6 at 12.8 eV."]}, "run_times": {"this_property": ["HSE06 single point with band energies (42 atoms, 12 k-points, bands at 7 k-points): 23 s on 16 vCPUs (AMD EPYC).", "r²SCAN+rVV10 single point with independent-particle optics (42 atoms, 48 k-points, 174 bands, k·p interpolation between the k-points): 36 s on 16 vCPUs (AMD EPYC).", "r²SCAN+rVV10 single point with independent-particle optics (42 atoms, 48 k-points, 1 k-point for the optics, 72 empty bands): 16 s on 16 vCPUs (AMD EPYC).", "Together these used 20 vCPU-minutes."]}}